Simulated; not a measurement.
{"formula": "CeRu4As12", "space_group": "Im-3", "property": "lattice thermal conductivity", "of": {"temperature_K": 300}, "method": {"name": "the phonons' Boltzmann equation with three-phonon, four-phonon and isotope scattering but none by electrons or spins, and wave-like tunnelling between branches, on forces from r²SCAN", "program": "The DFT code, phono3py 4.13 and FourPhonon 1.3, with our own scripts for the force constants", "known_error": "In our test of r²SCAN near 300 K on 44 crystals that are bonded in three dimensions, it lay typically 13% above single crystals' measured values and 50% above polycrystals', and one in ten was off by a factor of 2. None of those was a metal or a magnet, or held hydrogen."}, "notes": ["The crystal is taken as perfectly ordered, and any mixing of its elements on one kind of site, as in a solid solution, would usually lower the conductivity, and greatly if their masses differ widely.", "The conductivity is a mean over directions, for the perfect lattice as it is at 0 K, whether or not that survives to this temperature.", "The force constants were fitted to the forces in 26 randomly displaced supercells, without the long-range forces of Born charges, which need a gap.", "The forces are those of the antiferromagnetic state that was calculated, at 0 K. Heat that the spins carry is left out, and so is their scattering of phonons. That scattering would lower the lattice's part, above all where the spins are disordered.", "In r²SCAN the crystal has no gap, or one of under 0.1 eV. Heat that electrons carry, which is most of a good metal's, is left out, and so is their scattering of phonons. In our test, InAs, InSb and black phosphorus, whose calculated gaps are under 0.1 eV, came within 13% of their measured conductivities. Cu, TiC and θ-TaN came within 15% of the lattice's part in published calculations that have that scattering, but W was 4 times as high. Al was about 2 to 3.5 times as high as published even without it. TiN, HfN, TaC and NbC, which were checked for their high values, were 4 to 9 times as high as published lattice parts.", "The strongest bonds set the cubic forces' share, which says little of a loosely held atom.", "The carriers' medians are weighted by the heat that each mode carries, and that of the free path needn't be the product of the other two. These medians follow whichever modes still carry the heat, so more scattering can raise them.", "Branches are counted from the lowest at each wavevector.", "The phonons' mesh has 343 wavevectors, and a listed mode's share of the heat is that of all its equivalent wavevectors together. The modes nearest Γ also stand for the longer waves that the mesh misses, so their shares, and those of the lowest frequencies, depend on the mesh.", "Tunnelling between branches is in the conductivity, and is left out of the shares of the heat and of the medians.", "The heat capacity and the diffusivity too are the vibrations' alone.", "The supercells' electrons are smeared by 0.2 eV, which weakens any anomaly that comes from the Fermi surface.", "Wavevectors q are in the reciprocal axes of the conventional cell.", "The remaining notes are on the crystal's structure and ground state.", "r²SCAN leaves the 4f electron of trivalent Ce at the Fermi level, which can make an insulator a metal. A partly filled 4f shell has several states in r²SCAN, and a calculation can end in one that is up to 0.1 eV per atom above the lowest.", "r²SCAN can give a metal moments that are too large, or that the real one lacks, and can choose the wrong order."], "caution": "The crystal's structure or ground state is in some doubt; see the notes after the results.", "values": {"conductivity_W_per_m_K": 6.5, "isotopically_pure_conductivity_W_per_m_K": 6.6, "conductivity_in_100_nm_grains_W_per_m_K": 4.2, "frequency_below_which_heat_is_carried_in_100_nm_grains_cm-1": {"50%": 101, "90%": 200}, "percent_of_heat_by_the_lowest_three_branches_in_100_nm_grains": 29, "lattice_thermal_diffusivity_mm2_per_s": 3.1, "isochoric_heat_capacity_MJ_per_m3_K": 2.11, "heat_carriers": {"median_free_path_nm": 37, "median_speed_km_per_s": 2.7, "median_lifetime_ps": 13, "percent_of_heat_capacity_that_carries_half_the_heat": 1.1}, "frequency_below_which_heat_is_carried_cm-1": {"50%": 81, "90%": 184}, "percent_of_heat_by_frequency_cm-1": {"0 to 50": 42, "50 to 75": 5, "75 to 100": 16, "100 to 125": 13, "125 to 150": 6, "150 to 175": 5, "175 to 200": 6, "200 to 225": 3, "over 225": 4}, "percent_of_heat_by_branch": {"1": 21, "2": 14, "3": 12, "4": 5, "5": 5, "6": 12, "7 to 51": 31}, "modes_that_carry_the_most_heat": [{"branch": 1, "at": "q = (1/7, 1/7, 0)", "equivalent_wavevectors": 12, "frequency_cm-1": 25, "speed_km_per_s": 3.1, "lifetime_ps": 100, "percent_of_heat": 12.9}, {"branch": 3, "at": "q = (1/7, 1/7, 0)", "equivalent_wavevectors": 12, "frequency_cm-1": 43, "speed_km_per_s": 5.0, "lifetime_ps": 33, "percent_of_heat": 10.8}, {"branch": 2, "at": "q = (1/7, 1/7, 0)", "equivalent_wavevectors": 12, "frequency_cm-1": 28, "speed_km_per_s": 3.4, "lifetime_ps": 40, "percent_of_heat": 6.2}, {"branch": 1, "at": "q = (2/7, 1/7, 1/7)", "equivalent_wavevectors": 24, "frequency_cm-1": 43, "speed_km_per_s": 2.7, "lifetime_ps": 24, "percent_of_heat": 3.4}, {"branch": 2, "at": "q = (2/7, 1/7, 1/7)", "equivalent_wavevectors": 24, "frequency_cm-1": 45, "speed_km_per_s": 2.8, "lifetime_ps": 20, "percent_of_heat": 3.0}, {"branch": 6, "at": "q = (2/7, 1/7, 1/7)", "equivalent_wavevectors": 24, "frequency_cm-1": 83, "speed_km_per_s": 4.1, "lifetime_ps": 9.3, "percent_of_heat": 3.0}, {"branch": 1, "at": "q = (2/7, 0, 0)", "equivalent_wavevectors": 6, "frequency_cm-1": 35, "speed_km_per_s": 2.8, "lifetime_ps": 52, "percent_of_heat": 2.3}, {"branch": 2, "at": "q = (2/7, 0, 0)", "equivalent_wavevectors": 6, "frequency_cm-1": 35, "speed_km_per_s": 2.8, "lifetime_ps": 52, "percent_of_heat": 2.2}], "heat_capacity_weighted_anharmonic_linewidth_percent_of_frequency": 0.53, "cubic_forces_at_classical_thermal_displacements_percent_of_harmonic": 14, "four_phonon_percent_of_heat_carrying_phonons_scattering": 7, "tunnelling_percent_of_conductivity": 3}, "structure": {"cell": {"a": 8.529}, "sites": [["Ce", "2a", 0, 0, 0], ["Ru", "8c", 0.25, 0.25, 0.25], ["As", "24g", 0, 0.1493, 0.3489]], "relaxed_in": "r²SCAN", "starting_structure": "a calculated one from the Materials Project"}, "ground_state": {"method": "r²SCAN", "program": "dft", "energy_above_hull_meV_per_atom": 0, "magnetic_order": "antiferromagnetic"}, "notes_on_the_results": {"notes": ["The conductivity would be 8% higher without four-phonon scattering, and unchanged in the relaxation-time approximation.", "Our own correction for the longest sound waves, which phono3py's mesh samples poorly, gives 15% of the conductivity.", "The grains' walls are taken to scatter every phonon. The conductivity in grains includes 0.20 W/(m K) of tunnelling, which was calculated again with the walls' scattering added to the modes' widths.", "Tunnelling isn't calculated again for the mean values without four-phonon scattering and with one isotope of each element, but is held at 0.20 W/(m K).", "By the fitted force constants, the lowest optical mode at Γ is 63 cm⁻¹, with 81% of its kinetic energy on Ce and 13% on As; and the lowest mode of the waves that double the cell, at N, is 55 cm⁻¹, moving the atoms mostly across the wavevector, with 84% of its kinetic energy on Ce and 14% on As. A mode can be low because its atoms are heavy, so these shares needn't show which atom is held most loosely.", "A separate calculation of its harmonic spectrum, by frozen waves, found no imaginary mode at its own wavevectors.", "The remaining notes are on the crystal's structure and ground state.", "The ground state's bands, in r²SCAN, touch or overlap only slightly, and that functional can close a real gap."]}, "run_times": {"this_property": ["Drawing of randomly displaced supercells: 2 s on 4 vCPUs (AMD EPYC).", "r²SCAN single point, 22 runs (spin-polarised): from 3.6 min to 14 min (both of those: 102 atoms, 12 k-points) on 16 vCPUs (AMD EPYC), summing to 3.0 h.", "r²SCAN single point, 8 runs (spin-polarised): from 6.2 min (170 atoms, 2×2×2 k-mesh) to 26 min (170 atoms, 12 k-points) on 32 vCPUs (AMD EPYC), summing to 97 min.", "phono3py and FourPhonon, phonon Boltzmann transport with three-phonon scattering and randomly sampled four-phonon processes, after a fit of force constants to given forces (17 atoms, 343 three-phonon q-points): 52 s on 16 vCPUs (AMD EPYC).", "Together these used 99 vCPU-hours."]}}